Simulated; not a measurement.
{"formula": "RbBeInF4", "space_group": "P2_1/m", "property": "spin–orbit splittings at the band edges", "method": {"name": "r²SCAN with spin–orbit coupling", "program": "dft", "known_error": "In our tests on 11 semiconductors with no atom heavier than tellurium, r²SCAN's split-off energies were typically 5% under the measured ones (in Carrier and Wei, arXiv:cond-mat/0403409), while its gaps are usually too narrow, and its spin splittings have had only one test against measurement (Sakano et al., arXiv:1205.3005)."}, "notes": ["The bands, and so the gap, were made self-consistent with spin–orbit coupling, with no atom moved.", "The crystal has an inversion, which with time reversal keeps every level twofold, so no band's spins are split.", "Coordinates of k are in the reciprocal axes of the conventional cell.", "The remaining notes are on the crystal's structure and ground state.", "The gap of a halide in r²SCAN is typically 25 to 35% too narrow, by our tests."], "values": {"r²SCAN_gap_without_the_coupling_eV": 2.82, "r²SCAN_gap_with_the_coupling_eV": 2.81, "valence_top_at": "near k = (0, 0, 0.38)", "conduction_bottom_at": "near k = (0.5, 0.29, −0.5)", "valence_spin_splitting_meV": 0, "valence_spin_splitting_coefficient_α_eV_Å": 0, "conduction_spin_splitting_meV": 0, "conduction_spin_splitting_coefficient_α_eV_Å": 0}, "structure": {"cell": {"a": 6.757, "b": 5.603, "c": 7.471, "beta": 114.72}, "sites": [["Rb", "2e", 0.2279, 0.25, 0.0223], ["Be", "2e", 0.504, 0.25, 0.7199], ["In", "2e", 0.7955, 0.25, 0.4801], ["F", "2e", 0.4593, 0.25, 0.4978], ["F", "2e", 0.7521, 0.25, 0.8513], ["F", "4f", 0.399, 0.0238, 0.7672]], "relaxed_in": "r²SCAN", "starting_structure": "a calculated one from the Alexandria database"}, "ground_state": {"method": "r²SCAN", "program": "dft", "energy_above_hull_meV_per_atom": 35, "magnetic_order": "none"}, "notes_on_the_results": {"notes": ["Without the coupling, neither edge is a threefold level that lies clear of the other bands, so no split-off energy is given."]}, "run_times": {"this_property": ["r²SCAN+SOC single point with band energies (14 atoms, 36 k-points, with a search for the band edges over many further k-points): 7 s on 16 vCPUs (AMD EPYC)."]}}